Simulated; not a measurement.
{"formula": "C18H22N2O6", "space_group": "C2", "property": "band gap under pressure", "method": {"name": "r²SCAN+rVV10, from cells of slightly less and more volume with the shape and atoms relaxed, at 0 K", "program": "dft", "known_error": "In our tests of r²SCAN on nine mostly stiff crystals without moments, the gap's dE/d ln V was on average 1.0 eV from the measured one and its dE/dP 7 meV per GPa, though a soft crystal's error per GPa can be many times that."}, "notes": ["Its molecules, chains or layers are only weakly bound to one another, so the modulus, and any slope per GPa, is rough."], "caution": "Some of these results are doubtful; see the notes after them.", "structure": {"cell": {"a": 11.305, "b": 6.998, "c": 11.735, "beta": 111.35}, "sites": [["C", "4c", 0.018, 0, 0.3329], ["C", "4c", 0.0455, 0.4958, 0.632], ["C", "4c", 0.0387, 0.9148, 0.2218], ["C", "4c", 0.0867, 0.4889, 0.4374], ["C", "4c", 0.1358, 0.4854, 0.5637], ["C", "4c", 0.1473, 0.9821, 0.4358], ["C", "4c", 0.1573, 0.327, 0.0035], ["C", "4c", 0.1758, 0.9704, 0.2407], ["C", "4c", 0.1856, 0.1654, 0.1873], ["H", "4c", 0.0081, 0.1504, 0.6832], ["H", "4c", 0.0279, 0.9676, 0.8653], ["H", "4c", 0.0311, 0.7593, 0.2219], ["H", "4c", 0.0568, 0.9259, 0.6467], ["H", "4c", 0.1049, 0.3018, 0.907], ["H", "4c", 0.1152, 0.4445, 0.0365], ["H", "4c", 0.1471, 0.4821, 0.3841], ["H", "4c", 0.156, 0.8522, 0.4903], ["H", "4c", 0.1694, 0.1041, 0.4984], ["H", "4c", 0.2199, 0.8668, 0.1995], ["H", "4c", 0.2439, 0.8606, 0.9806], ["O", "4c", 0.0872, 0.5077, 0.7454], ["O", "4c", 0.1508, 0.1524, 0.066], ["O", "4c", 0.216, 0.3123, 0.2448], ["N", "4c", 0.239, 0.9742, 0.3735]], "relaxed_in": "r²SCAN+rVV10", "starting_structure": "a measured one from the Crystallography Open Database"}, "values": {"gap_slope_with_pressure_meV_per_GPa": -90.5, "gap_slope_with_log_volume_eV": 1.04, "least_direct_gap_slope_with_log_volume_eV": 0.68, "hydrostatic_bulk_modulus_GPa": 11.5}, "ground_state": {"method": "r²SCAN+rVV10", "program": "dft", "energy_above_hull_meV_per_atom": 208, "band_gap_eV": 1.73, "magnetic_order": "none"}, "notes_on_the_results": {"notes": ["With 2% less and more volume (steps of 0.02 in ln V), and the shape and atoms relaxed, the pressure changes by +0.25 and −0.21 GPa, which is a bulk modulus of 11.5 GPa. Each 1% of volume changes a by 0.33%, b by 0.53% and c by 0.10%, and the angles too.", "The r²SCAN+rVV10 gap changes by −21 meV when squeezed and by +21 meV when stretched, so dE/d ln V is 1.04 eV and dE/dP is −90.5 meV per GPa.", "The least direct gap changes by −14 meV when squeezed and by +14 meV when stretched, so its dE/d ln V is 0.68 eV and its dE/dP is −59.5 meV per GPa.", "A slope of under 1 eV in the volume is within the method's error, so even its sign is unsure.", "The remaining notes are on the crystal's structure and ground state.", "In our tests on crystals of molecules, so narrow a gap in r²SCAN+rVV10 was typically 25 to 40% narrower than HSE06's, which may itself be too narrow."]}, "run_times": {"this_property": ["r²SCAN+rVV10 relaxation in a fixed cell, 9 runs (48 atoms, 96 k-points): from 25 s (1 step) to 96 s (10 steps) on 16 vCPUs (Intel Xeon), summing to 9.4 min.", "r²SCAN+rVV10 single point with band energies, 3 runs (48 atoms, 24 k-points): from 14 s (bands at 33 k-points) to 27 s (bands at 35 k-points) on 16 vCPUs (Intel Xeon), summing to 59 s.", "Together these used 2.8 vCPU-hours."]}}